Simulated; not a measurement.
{"formula": "AgCrIO6", "space_group": "P-31c", "property": "band gap", "method": {"name": "HSE06, without phonons or spin–orbit coupling", "program": "dft", "known_error": "In our tests HSE06 and r²SCAN disagreed on which magnets are half-metals, as on Co₂MnSi and Co₂FeSi, and we have no test of one spin's gap against measurement."}, "notes": ["HSE06 exaggerates a metal's splitting of the spins, and can make a half-metal of one that really has no such gap, or no moments.", "The calculation keeps the crystal's symmetry, so it could miss a gap that needs orbitals or charges to order, or atoms to pair.", "The remaining notes are on the crystal's structure and ground state.", "Without a U, r²SCAN can turn an insulating oxide or halide with moments into a metal.", "r²SCAN can give a metal moments that are too large, or that the real one lacks, and can choose the wrong order."], "caution": "The crystal's structure or ground state is in some doubt; see the notes after the results.", "structure": {"cell": {"a": 5.088, "c": 9.877}, "sites": [["Ag", "2b", 0, 0, 0], ["Cr", "2c", "1/3", "2/3", 0.25], ["I", "2d", "2/3", "1/3", 0.25], ["O", "12i", 0.0057, 0.3799, 0.6424]], "relaxed_in": "r²SCAN", "starting_structure": "a calculated one from the Alexandria database"}, "values": {"band_gap_eV": 0.0, "gap_of_one_spin_eV": 3.16}, "ground_state": {"method": "r²SCAN", "program": "dft", "energy_above_hull_meV_per_atom": 66, "band_gap_eV": 0.0, "band_gap_with_spin_orbit_eV": 0.0, "magnetic_order": "ferromagnetic"}, "notes_on_the_results": {"notes": ["The bands touch, cross or nearly do, so any gap is under 0.05 eV.", "The band edges aren't followed once the gap has closed, so how far the bands overlap or have crossed is unknown.", "It is a half-metal in HSE06: the minority spin has a gap of 3.16 eV, with the Fermi level about 0.9 eV above the gap's lower edge.", "In r²SCAN it is a half-metal too.", "The remaining notes are on the crystal's structure and ground state.", "A distortion to a lower symmetry strains the crystal by up to 2.1% and shifts atoms by up to 0.10 Å, which is averaged out in the structure that is given."]}, "run_times": {"this_property": ["HSE06 single point with band energies, 3 runs (18 atoms, 75 k-points, spin-polarised): from 63 s (bands at 14 k-points) to 1.8 min (bands at 9 k-points) on 16 vCPUs, summing to 4.5 min.", "PBEsol+U single point, 6 runs (18 atoms, 12 k-points, spin-polarised): 8 to 11 s each on 4 vCPUs (Intel Xeon), summing to 59 s.", "PBEsol+U search for the lowest filling of the orbitals (18 atoms, 12 k-points, spin-polarised, light settings): 1.8 min on 4 vCPUs (Intel Xeon).", "Together these used 83 vCPU-minutes."]}}